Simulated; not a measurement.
{"conductor": "Ag (fcc)", "boundary": "Σ17 (223)[1-10] symmetric tilt boundary", "disorientation_deg": 61.9, "series": ["The resistance of grain boundaries in Ag (fcc): symmetric tilt about [1-10]", "The resistance of the Σ17 (223)[1-10] symmetric tilt boundary in cubic conductors"], "method": "Landauer transmission at zero bias between two semi-infinite perfect crystals, from plane-wave PAW DFT in our DFT code, in r²SCAN, PBEsol and LAK (the meta-GGA of Lebeda, Aschebrock and Kümmel), all on one structure. The junction's potential comes from a slab of 100 atoms, with about 15 Å or more of each crystal, k-points that span 38 Å or more, a Gaussian smearing of 0.1 eV and no search for lower electronic states. Each crystal's potential comes from a bulk run of its own. The plane waves fade out smoothly around 420 eV in r²SCAN, 330 eV in PBEsol and 570 eV in LAK. The conductance per area, G, is averaged over the electrons' energies at 300 K, with the atoms at rest, and is summed over 952 inequivalent k-points in r²SCAN, which the program refined. With G₁ and G₂ the perfect crystals' ballistic conductances, the specific resistance is 1/G − (1/G₁ + 1/G₂)/2, a formula that takes the arriving electrons' directions to be randomised. 1 fΩ m² is 10⁻¹⁵ Ω m². In r²SCAN, PBEsol and LAK we left out the program's second self-consistent run, at 300 K and on refined k-points.", "structure_found_by": "The clean boundary is flat, ordered and at 0 K. 6,836 trials on interatomic potentials, ranked by the learned potential PET-MAD, proposed its forms. r²SCAN relaxed the best in a periodic bicrystal, whose boundaries are about 14 Å apart, and this is the lowest that ended soundly, or the simplest that ties with it. It was then set between two perfect crystals at r²SCAN's lattice, which were held at the offset of that bicrystal's grains, and r²SCAN relaxed the 20 Å between them again, in a slab with about 7 Å or more of each.", "tests": "On 15 ordered grain boundaries in 11 conductors, 25 Å of each crystal in the slab changed the resistance by at most 0.5%. Relaxing a region about 10 Å thicker around each of those boundaries changed its resistance by at most 2%. As a second code, SIESTA with TBtrans repeated 200 of our smaller ordered boundaries in PBEsol, on the same structures and by the same formula. Of those, 95 had a guest, and 183 were drawn at random. It gave no result on 2 more. Our DFT code's whole resistance differed from SIESTA's by a median 1.3%, and by at most 20%.", "lab_check": "This method missed its lab check. As a share of what measured polycrystals show for each boundary crossed, which is itself uncertain by up to twofold, the median resistance of clean coincidence boundaries was about 90% in Al, 20% in Cu and 20% in Ni. Against less certain measurements it was about 50% in Au and 80% in Mo. Aluminium's coherent twin resisted 9 times as much as in its one measurement, in each of two programs. Earlier studies by this method missed too, as real boundaries in bulk metals resisted more than the calculated ones.", "doubts": ["Some of these results are doubtful; see the notes after them."], "results": {"r²SCAN": {"specific_resistance_fOhm_m2": 0.163, "conductance_per_fOhm_m2": 0.7574, "perfect_crystal's_ballistic_conductance_per_fOhm_m2": 0.864, "percent_of_channels_reflected": 12.3, "program's_estimate_of_the_k_sum's_error_in_the_conductance_percent": 0.3}, "PBEsol": {"specific_resistance_fOhm_m2": 0.18, "conductance_per_fOhm_m2": 0.7444, "perfect_crystal's_ballistic_conductance_per_fOhm_m2": 0.86, "percent_of_channels_reflected": 13.4, "program's_estimate_of_the_k_sum's_error_in_the_conductance_percent": 0.3}, "LAK": {"specific_resistance_fOhm_m2": 0.154, "conductance_per_fOhm_m2": 0.7651, "perfect_crystal's_ballistic_conductance_per_fOhm_m2": 0.867, "percent_of_channels_reflected": 11.7, "program's_estimate_of_the_k_sum's_error_in_the_conductance_percent": 0.3}}, "range_across_methods_as_percent_of_their_mean": 16.3, "resistivity_that_one_such_boundary_across_a_line_every_10_nm_would_add_uOhm_cm": {"r²SCAN": 1.63, "PBEsol": 1.8, "LAK": 1.54}, "copper_calculated_likewise": {"boundary": "Σ17 (223)[1-10] symmetric tilt boundary", "specific_resistance_fOhm_m2": {"r²SCAN": 0.138, "PBEsol": 0.138, "LAK": 0.142}, "this_boundary's_over_that": {"r²SCAN": 1.2, "PBEsol": 1.3, "LAK": 1.1}}, "the_boundary": {"about": "In r²SCAN, for the clean boundary in the periodic bicrystal. A bond joins atoms within 3.5 Å. An atom is disturbed if its neighbours lie, as a root mean square, over a tenth of the shortest bond from their places in either grain.", "lattice_constants_A": [4.105, 4.105, 4.105], "energy_J_m2": 0.395, "excess_volume_A3_per_A2": 0.24, "repeat's_area_A2": 34.7, "the_boundary's_plane_is": "no mirror or glide plane", "disturbed_atoms_per_nm2": 28.8, "net_bonds_missing_per_nm2": 11.5, "shortest_distances_A": {"bicrystal": {"Ag–Ag": 2.78}, "bulk": {"Ag–Ag": 2.9}}}, "its_electrons": {"method": "r²SCAN", "percent_reflected_at_0.15_eV_below_the_Fermi_level_at_it_and_0.15_eV_above": [11, 12, 13], "least_and_most_Bader_charge_e": {"between_the_crystals": {"Ag": [-0.02, 0.02]}, "in_the_lower_crystal": {"Ag": 0.0}}}, "structure": {"repeat_in_the_plane_A": [[2.9027, 0.0, 0.0], [0.0, 11.9682, 0.0]], "lower_crystal": {"fills_the_heights_below_A": 4.157, "vectors_A": [[-2.9027, 0.0, 0.0], [0.0, -11.9682, 0.0], [1.4514, -2.464, 0.4978]], "atoms_A": [["Ag", 1.451, 4.221, 6.895]]}, "atoms_between_A": [["Ag", 0.0, 4.565, 4.402], ["Ag", 1.451, 2.101, 4.902], ["Ag", 0.0, 11.602, 5.4], ["Ag", 1.451, 9.14, 5.922], ["Ag", 0.0, 6.679, 6.377], ["Ag", 1.451, 4.202, 6.896], ["Ag", 0.0, 1.74, 7.401], ["Ag", 1.451, 11.248, 7.894], ["Ag", 0.0, 8.781, 8.442], ["Ag", 1.451, 6.334, 8.827], ["Ag", 0.0, 3.835, 9.387], ["Ag", 1.451, 1.404, 9.904], ["Ag", 0.0, 10.899, 10.359], ["Ag", 1.451, 8.418, 11.014], ["Ag", 0.0, 5.975, 11.229], ["Ag", 1.451, 3.542, 11.96], ["Ag", 0.0, 1.127, 12.392], ["Ag", 1.451, 10.59, 12.795], ["Ag", 1.451, 5.84, 13.592], ["Ag", 0.0, 8.336, 13.767], ["Ag", 1.451, 2.324, 14.718], ["Ag", 0.0, 11.794, 14.867], ["Ag", 0.0, 4.6, 15.649], ["Ag", 1.451, 7.107, 16.079], ["Ag", 0.0, 9.522, 16.524], ["Ag", 1.451, -0.003, 17.23], ["Ag", 0.0, 2.441, 17.452], ["Ag", 1.451, 4.919, 18.095], ["Ag", 0.0, 7.391, 18.567], ["Ag", 1.451, 9.828, 19.084], ["Ag", 0.0, 0.357, 19.635], ["Ag", 1.451, 2.804, 20.021], ["Ag", 0.0, 5.27, 20.567], ["Ag", 1.451, 7.73, 21.067], ["Ag", 0.0, 10.194, 21.571], ["Ag", 1.451, 0.703, 22.087], ["Ag", 0.0, 3.163, 22.542], ["Ag", 1.451, 5.624, 23.063], ["Ag", 0.0, 8.092, 23.564], ["Ag", 1.451, 10.557, 24.064]], "upper_crystal": {"fills_the_heights_above_A": 24.308, "vectors_A": [[2.9027, 0.0, 0.0], [0.0, 11.9682, 0.0], [-1.4514, 2.464, 0.4978]], "atoms_A": [["Ag", 1.451, 7.748, 21.072]]}}, "notes_on_the_results": {"doubts": ["A lower candidate was set aside, since its grains had distorted to their middles or its relaxation hadn't ended."]}, "run_times": ["r²SCAN relaxation between two leads, in our DFT code (68 atoms): 107 s on 32 vCPUs (AMD EPYC 9755).", "r²SCAN transmission in our DFT code (100 atoms): 1,618 s on 32 vCPUs (AMD EPYC 9755).", "PBEsol transmission in our DFT code (100 atoms): 1,496 s on 32 vCPUs (AMD EPYC 9755).", "LAK transmission in our DFT code (100 atoms): 1,311 s on 32 vCPUs (AMD EPYC)."]}